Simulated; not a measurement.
{"formula": "Eu2Ir2O7", "space_group": "Fd-3m", "property": "a calculation that gave no result", "of": {"calculation": "the spins' linear response", "settings": {"transition": "Curie", "functional": "r2SCAN+U"}}, "method": {"name": "the spins' linear response, for the crystal as relaxed in r²SCAN", "program": "dft"}, "notes": ["The remaining notes are on the crystal's structure and ground state.", "r²SCAN can make the volume of a compound of divalent Eu 5% too small. It also binds trivalent Eu too weakly, by about 0.6 eV for each Eu atom beyond its usual error, in our test against measurement.", "r²SCAN can choose the wrong magnetic order in a metal."], "caution": "The crystal's structure or ground state is in some doubt; see the notes after the results.", "structure": {"origin_choice": 2, "cell": {"a": 10.294}, "sites": [["Eu", "16c", 0, 0, 0], ["Ir", "16d", 0.5, 0.5, 0.5], ["O", "8a", 0.125, 0.125, 0.125], ["O", "48f", 0.4203, 0.125, 0.125]], "relaxed_in": "r²SCAN", "starting_structure": "a calculated one from the Materials Project"}, "ground_state": {"method": "r²SCAN", "program": "dft", "energy_above_hull_meV_per_atom": 0, "magnetic_order": "ferromagnetic"}, "notes_on_the_results": {"notes": ["The calculation in r²SCAN+U (U = 5.4 eV on Eu) gave no ordering temperature. The response couldn't be completed, as happens where a moment dies on the finer mesh or the state is unstable, so there are no values.", "The remaining notes are on the crystal's structure and ground state.", "Its Eu has a moment of about 6 μB, which marks it as trivalent, or nearly so. The real trivalent ion has no moment in its ground state, since its orbital moment, which is left out here, cancels its spin. r²SCAN also puts its one empty majority-spin 4f level at or just above the Fermi level, which closes any real gap or makes it far too narrow.", "r²SCAN puts europium's filled 4f states too high, which often closes a gap, and then makes its magnetic order unreliable. In that functional the crystal's electrons nearly fill whole bands, so the real one may well be a semiconductor."]}, "run_times": {"this_calculation": ["r²SCAN+U single point (22 atoms, 4×4×4 k-mesh, spin-polarised, light settings): 18 s on 4 vCPUs (AMD EPYC).", "r²SCAN+U single point with exchange couplings, stopped by an error (22 atoms, 7×7×7 k-mesh, spin-polarised): 12 min on 16 vCPUs (AMD EPYC).", "Together these used 3.1 vCPU-hours."]}}